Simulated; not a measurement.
{"formula": "NaLa(SeO3)2", "space_group": "P2_1/c", "property": "electric field gradients and quadrupole couplings", "method": {"name": "r²SCAN", "program": "dft", "known_error": "In our tests on 74 crystals, 83 quadrupole couplings of various elements lay typically 10% from the measured ones, and within 25% four times in five, though small ones can be far off."}, "notes": ["The gradients are for atoms at rest. Vzz is the tensor's principal value of largest size. A coupling is the size of eQVzz/h, for the isotope's tabulated quadrupole moment Q (Stone, IAEA, INDC(NDS)-0833, 2021). A site's number counts its element's sites in the structure's order.", "The remaining notes are on the crystal's structure and ground state.", "The gap in r²SCAN is typically 20 to 30% too narrow, by our tests."], "caution": "Some of these results are doubtful; see the notes after them.", "structure": {"cell": {"a": 6.683, "b": 6.773, "c": 13.619, "beta": 107.32}, "sites": [["Na", "4e", 0.0791, 0.1715, 0.3831], ["La", "4e", 0.4934, 0.6182, 0.836], ["Se", "4e", 0.0336, 0.1657, 0.1389], ["Se", "4e", 0.3765, 0.6476, 0.5688], ["O", "4e", 0.1241, 0.6612, 0.8332], ["O", "4e", 0.135, 0.2092, 0.5568], ["O", "4e", 0.2486, 0.1751, 0.2449], ["O", "4e", 0.3034, 0.7188, 0.1605], ["O", "4e", 0.4553, 0.515, 0.3544], ["O", "4e", 0.4678, 0.1829, 0.464]], "relaxed_in": "r²SCAN", "starting_structure": "a measured one from the Crystallography Open Database"}, "values": {"sites": {"Na": {"Vzz_1e21_V_per_m2": 1.01, "asymmetry": 0.9, "Vzz_axis": "at 78° to its shortest bond (to O)", "isotope": "23Na", "quadrupole_coupling_size_MHz": 2.53, "highest_NQR_line_MHz": 1.43}, "La": {"Vzz_1e21_V_per_m2": 7.67, "asymmetry": 0.4, "isotope": "139La", "quadrupole_coupling_size_MHz": 38.2, "highest_NQR_line_MHz": 8.05}, "Se1": {"Vzz_1e21_V_per_m2": -34.6, "asymmetry": 0.05}, "Se2": {"Vzz_1e21_V_per_m2": -35.2, "asymmetry": 0.13}, "O1": {"Vzz_1e21_V_per_m2": 13.6, "asymmetry": 0.12, "isotope": "17O", "quadrupole_coupling_size_MHz": 8.4, "highest_NQR_line_MHz": 2.51}, "O2": {"Vzz_1e21_V_per_m2": 13.5, "asymmetry": 0.08, "isotope": "17O", "quadrupole_coupling_size_MHz": 8.38, "highest_NQR_line_MHz": 2.51}, "O3": {"Vzz_1e21_V_per_m2": 13.5, "asymmetry": 0.09, "isotope": "17O", "quadrupole_coupling_size_MHz": 8.35, "highest_NQR_line_MHz": 2.5}, "O4": {"Vzz_1e21_V_per_m2": 13.0, "asymmetry": 0.13, "isotope": "17O", "quadrupole_coupling_size_MHz": 8.07, "highest_NQR_line_MHz": 2.41}, "O5": {"Vzz_1e21_V_per_m2": 13.7, "asymmetry": 0.2, "isotope": "17O", "quadrupole_coupling_size_MHz": 8.47, "highest_NQR_line_MHz": 2.52}, "O6": {"Vzz_1e21_V_per_m2": 13.4, "asymmetry": 0.11, "isotope": "17O", "quadrupole_coupling_size_MHz": 8.32, "highest_NQR_line_MHz": 2.49}}}, "ground_state": {"method": "r²SCAN", "program": "dft", "energy_above_hull_meV_per_atom": 0, "magnetic_order": "none"}, "notes_on_the_results": {"notes": ["Where the asymmetry is near 1, Vzz's sign and axis say little."]}, "run_times": {"this_property": ["r²SCAN single point with electric field gradients (40 atoms, 72 k-points): 25 s on 16 vCPUs (AMD EPYC)."]}}